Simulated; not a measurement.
{"formula": "MgZnSe2", "space_group": "Pnma", "property": "dielectric response", "method": {"name": "r²SCAN perturbation theory for the field, and r²SCAN+rVV10 finite displacements for the vibrations, at 0 K", "program": "dft", "known_error": "In our tests against measurements, in r²SCAN, electronic permittivities of main-group and closed-shell compounds were typically 4% too high (65 crystals), and static ones under 20 were 4% off (85, mostly measured at room temperature)."}, "notes": ["The indices and the reflectance, at normal incidence, hold well below the gap and above the vibrations, and the polarisability is by Clausius and Mossotti's relation. A single permittivity is a mean over directions, and the single index and the reflectance follow from the mean electronic permittivity. The principal indices are listed lowest first, and the birefringence is their spread.", "Tensors have x along a and y in the plane of a and b, and a Born tensor is that of the atom at its site's listed position, with a row for each direction of the field. An element's sites are numbered in the structure's order.", "The listed frequencies are harmonic, at Γ and transverse, with each degenerate set given once. Stability away from Γ wasn't calculated.", "The remaining notes are on the crystal's structure and ground state.", "The gap in r²SCAN+rVV10 is typically 20 to 30% too narrow, by our tests."], "caution": "The crystal's structure or ground state is in some doubt; see the notes after the results.", "values": {"static_permittivity": 6.91, "electronic_permittivity": 4.46, "ionic_permittivity": 2.44, "refractive_index": 2.11, "principal_refractive_indices": [2.012, 2.161, 2.162], "birefringence": 0.15, "reflectance_below_the_gap": 0.128, "electronic_polarisability_Å3_per_formula_unit": 14.4, "static_permittivity_tensor": [[7.3, 0, 0], [0, 7.28, 0], [0, 0, 6.15]], "electronic_permittivity_tensor": [[4.67, 0, 0], [0, 4.67, 0], [0, 0, 4.05]], "born_charges_e": [{"site": "Mg", "mean": 1.88, "tensor": [[1.49, 0, -0.02], [0, 1.77, 0], [-0.16, 0, 2.36]]}, {"site": "Zn", "mean": 1.93, "tensor": [[2.48, 0, 0.22], [0, 2.19, 0], [0.21, 0, 1.12]]}, {"site": "Se1", "mean": -1.89, "tensor": [[-2.53, 0, 0.2], [0, -1.77, 0], [0.13, 0, -1.38]]}, {"site": "Se2", "mean": -1.91, "tensor": [[-1.44, 0, 0.03], [0, -2.19, 0], [-0.04, 0, -2.11]]}], "infrared_active_frequencies_cm-1": [32, 38, 48, 100, 114, 133, 140, 189, 200, 207, 211, 218, 259, 267, 283, 315, 322], "permittivity_that_each_adds": [0.0, 0.03, 0.04, 0.0, 0.08, 0.03, 0.21, 0.51, 0.06, 0.22, 0.1, 0.0, 0.28, 0.23, 0.32, 0.08, 0.24], "other_optical_frequencies_cm-1": [30, 36, 45, 61, 63, 67, 67, 67, 70, 84, 109, 136, 146, 147, 174, 188, 195, 196, 201, 206, 207, 253, 269, 283, 287, 288, 334, 369], "highest_polar_longitudinal_frequency_cm-1": 359}, "structure": {"cell": {"a": 10.282, "b": 4.124, "c": 10.606}, "sites": [["Mg", "4c", 0.0415, 0.25, 0.1271], ["Zn", "4c", 0.116, 0.25, 0.5494], ["Se", "4c", 0.3486, 0.25, 0.535], ["Se", "4c", 0.475, 0.25, 0.1433]], "relaxed_in": "r²SCAN+rVV10", "starting_structure": "a calculated one from the Alexandria database"}, "ground_state": {"method": "r²SCAN+rVV10", "program": "dft", "energy_above_hull_meV_per_atom": 148, "magnetic_order": "none"}, "notes_on_the_results": {"notes": ["Of the 2.44 that the ions add to the mean permittivity, 0.51 comes from the vibration at 189 cm⁻¹ (kinetic energy 50% Se and 50% Zn), 0.32 from that at 283 cm⁻¹ (76% Mg and 24% Se) and 0.28 from that at 259 cm⁻¹ (69% Mg and 30% Se). The lowest vibration that adds 0.1 or more is at 140 cm⁻¹ (79% Se and 13% Mg), and adds 0.21. The polar vibrations' mean frequency, weighted by what each adds and taken over inverse squares, is 205 cm⁻¹. That leaves out those under 114 cm⁻¹, which together add only 0.06.", "The lowest optical vibration's kinetic energy is 54% Se and 43% Zn, and the highest one's 84% Mg and 16% Se.", "The structure's symmetry forbids piezoelectricity.", "The remaining notes are on the crystal's structure and ground state.", "Another structure of this formula, one from Alexandria in space group Pna2_1, lies 124 meV per atom below the crystal."]}, "run_times": {"this_property": ["r²SCAN+rVV10 finite-difference Γ-point phonons with their ground state (16 atoms, 32 k-points): 86 s on 16 vCPUs (AMD EPYC).", "r²SCAN DFPT permittivity and Born charges with their ground state (16 atoms, 32 k-points, further k-points of its own for the field's response): 46 s on 16 vCPUs (AMD EPYC).", "Together these used 35 vCPU-minutes."]}}